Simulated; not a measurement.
{"formula": "La2FeCo3", "space_group": "Cmcm", "property": "relaxed structure and formation energy", "method": {"name": "r²SCAN", "program": "dft", "known_error": "On magnetic metals in our tests, it missed measured formation enthalpies by 0.08 eV per atom and volumes by 2% on average. Its competing phases and elements may have used any of our builds. Put on one zero, their energies agreed within 0.13 meV per atom in nine of ten, but about one magnetic run in fifty ended in another state."}, "notes": ["The hull is built from a list of measured and predicted phases of these elements, in the same method. Most of those were relaxed by a learned potential and then loosely by DFT, which in a few left the potential's cell as it was.", "In our tests the cohesive energies of 22 transition metals missed by 0.4 eV per atom on average, and a compound carries its elements' errors in proportion.", "The states at the Fermi level are averaged over about 0.1 eV.", "A label such as Co1 counts that element's sites, in the structure's order.", "r²SCAN puts the magnetic metals Cr, Fe and Co too low in energy beside many of their compounds, so one that has been made can seem unstable, most of all where that element is among its competing phases. In our tests, the formation energies of CoSb, Co₂P, Zr₂Co, HfCo₂, FeGe, FeSi and Cr₃Si lay about 0.1 to 0.2 eV per atom above measured ones, but those of Pt's alloys with Cr or Fe (CrPt₃, FePt, FePt₃ and Fe₃Pt) lay about as far below.", "r²SCAN can give a metal moments that are too large, or that the real one lacks, and can choose the wrong order."], "caution": "Some of these results are doubtful; see the notes after them.", "structure": {"cell": {"a": 5.205, "b": 9.893, "c": 8.165}, "sites": [["La", "8f", 0, 0.3338, 0.0559], ["Fe", "4a", 0, 0, 0], ["Co", "4c", 0, 0.8405, 0.25], ["Co", "8g", 0.2301, 0.0789, 0.25]], "relaxed_in": "r²SCAN", "before_relaxation": {"source": "a guess, made by putting other elements into a known structure and scaling its cell", "space_group": "P6_3/mmc", "cell": {"a": 5.145, "c": 8.641}, "sites": [["La", "4f", "1/3", "2/3", 0.0667], ["Co", "6h", 0.8296, 0.6592, 0.25], ["Fe", "2a", 0, 0, 0]]}}, "values": {"formation_energy_eV_per_atom": 0.085, "energy_above_hull_meV_per_atom": 204, "cohesive_energy_eV_per_atom": 4.37, "band_gap_eV": 0.0, "states_at_fermi_level_per_eV_per_atom": 0.66, "unenhanced_sommerfeld_coefficient_mJ_per_K2_per_mol_of_atoms": 1.56, "density_g_per_cm3": 8.06, "volume_Å3_per_atom": 17.52, "magnetic_order": "antiferromagnetic", "kind_of_order_is_decided_in_this_method": true, "net_moment_μB_per_formula_unit": 0.0, "dimensions_of_bonding": 3, "is_polar": false, "nearest_neighbours_Å": {"Co–Co": 2.4, "Fe–Co": 2.49, "La–Co": 2.99}, "neighbours": {"La": "9 Co at 2.99 to 3.22 Å, 3 Fe (2 at 3.11 and 1 at 3.33 Å) and 4 La (1 at 3.17, 2 at 3.22 and 1 at 3.41 Å)", "Fe": "6 Co (4 at 2.49 and 2 at 2.58 Å) and 6 La (4 at 3.11 and 2 at 3.33 Å) [icosahedron]", "Co1": "2 Fe at 2.58 Å, 4 Co (2 at 2.65 and 2 at 2.95 Å) and 6 La (2 at 3.04 and 4 at 3.05 Å) [icosahedron]", "Co2": "4 Co at 2.40 to 2.95 Å, 2 Fe at 2.49 Å and 6 La (2 at 2.99, 2 at 3.21 and 2 at 3.22 Å) [icosahedron]"}, "lowest_mixture_of_other_formulas": [{"formula": "LaCo", "space_group": "P6_3/mmc", "share_of_atoms": 0.667, "formation_energy_eV_per_atom": -0.07, "structure_is_from": "our own calculations"}, {"formula": "FeCo", "space_group": "Pm-3m", "share_of_atoms": 0.333, "formation_energy_eV_per_atom": -0.219, "structure_is_from": "the Materials Project"}], "energy_above_that_mixture_meV_per_atom": 204}, "notes_on_the_results": {"notes": ["DFT reaches this structure both by itself and after a learned potential has taken the relaxation's first steps. No distortion of lower symmetry was looked for, except any that an order of spins or orbitals brings, so the crystal may be unstable against one.", "The crystal's relaxation began in space group P6_3/mmc with 12 atoms in the primitive cell, and didn't keep that symmetry.", "The formation energy is relative to double hcp La, ferromagnetic bcc Fe and ferromagnetic fcc Co (lower in r²SCAN than its usual form).", "Another structure of this formula, one built by analogy with a form of Tb₂FeCo₃, in space group Cm, lies 6 meV per atom above the crystal.", "Against the structure on which the magnetic orders were first compared, the lowest one's relaxation strains the crystal by up to 6.7% and shifts atoms by up to 0.11 Å."]}, "run_times": {"relaxation_and_ground_state": ["The learned potential PET-OMat, first guess at the structure, which DFT may not use (12 atoms): 9 s on 4 vCPUs (AMD EPYC).", "r²SCAN single point, 8 runs (12 atoms): from 11 s (245 k-points, light settings) to 51 s (245 k-points, spin-polarised, light settings) on 4 vCPUs, summing to 3.8 min.", "r²SCAN single point, 27 runs (spin-polarised): from 15 s to 88 s (both of those: 24 atoms, 120 k-points, light settings) on 16 vCPUs, summing to 14 min.", "r²SCAN relaxation, 9 runs (spin-polarised): from 10 s (12 atoms, 100 k-points, 2 steps) to 95 s (24 atoms, 90 k-points, 11 steps) on 16 vCPUs, summing to 7.1 min.", "r²SCAN single point (12 atoms, 75 k-points, spin-polarised): 27 s on 4 vCPUs (AMD EPYC).", "r²SCAN single point with band energies (24 atoms, 224 k-points, bands at 116 k-points, spin-polarised): 99 s on 16 vCPUs (AMD EPYC).", "Together these used 6.5 vCPU-hours."]}}